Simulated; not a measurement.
{"formula": "MnOF", "space_group": "C2/m", "property": "magnetic ordering temperature, exchange couplings and magnons", "method": {"name": "r²SCAN linear response, with a classical Monte Carlo", "program": "The DFT code and UppASD 6.0.2"}, "notes": ["These values belong to the calculated collinear order, which may well not be the real one, and another order would have others.", "The spins are turned slightly, with all the electrons free to relax, and the energy is mapped on E = −Σ J e·e over pairs of unit vectors, so a positive J favours parallel spins.", "The response leaves out the U with which the crystal was relaxed.", "The model leaves out anisotropy, which can hold a collinear order against a small gain.", "The Curie–Weiss temperature is much rougher than an ordering temperature, and can have the wrong sign where couplings compete.", "A coupling's neighbours are the number of such pairs that an atom of its first site has, on average.", "With the same couplings, quantum spins S would have mean-field and Curie–Weiss temperatures (S + 1)/S times as large as these classical ones.", "An element's sites are numbered as they come in the structure.", "The remaining notes are on the crystal's structure and ground state.", "In our tests on oxides, the gap in r²SCAN with a U missed measured ones by 0.5 eV on average, and was about as often too wide as too narrow.", "r²SCAN+U can choose the wrong magnetic order, or give one to a crystal that really has none.", "With a U, an order of the d orbitals can distort a crystal far more than it really does."], "caution": "Some of these results are doubtful; see the notes after them.", "values": {"neel_temperature_K": null, "mean_field_temperature_K": null, "curie_weiss_temperature_K": -251, "model_keeps_the_order": false, "magnon_bandwidth_meV": null, "mean_spins_with_what_they_induce_μB": {"Mn1": 3.97, "Mn2": 3.9}, "chief_couplings": [{"pair": "Mn1–Mn1", "distance_Å": 2.98, "neighbours": 2, "spins": "opposed", "J_meV": 1.9}, {"pair": "Mn2–Mn2", "distance_Å": 2.98, "neighbours": 2, "spins": "opposed", "J_meV": -22.9}, {"pair": "Mn2–Mn2", "distance_Å": 6.15, "neighbours": 2, "spins": "opposed", "J_meV": -2.2}, {"pair": "Mn1–Mn2", "distance_Å": 3.42, "neighbours": 2, "spins": "parallel", "J_meV": -7.7}, {"pair": "Mn1–Mn2", "distance_Å": 3.42, "neighbours": 2, "spins": "opposed", "J_meV": -5.7}, {"pair": "Mn1–Mn2", "distance_Å": 3.88, "neighbours": 2, "spins": "parallel", "J_meV": -0.7}, {"pair": "Mn1–Mn2", "distance_Å": 3.99, "neighbours": 2, "spins": "opposed", "J_meV": -6.0}]}, "structure": {"cell": {"a": 7.291, "b": 6.154, "c": 2.985, "beta": 92.3}, "sites": [["Mn", "2a", 0, 0, 0], ["Mn", "2d", 0, 0.5, 0.5], ["O", "4g", 0, 0.3028, 0], ["F", "4i", 0.1884, 0, 0.4759]], "relaxed_in": "r²SCAN+U (U = 1.7 eV on Mn)", "starting_structure": "a calculated one from the Materials Project"}, "ground_state": {"method": "r²SCAN+U", "program": "dft", "energy_above_hull_meV_per_atom": 11, "magnetic_order": "antiferromagnetic", "kind_of_order_is_decided_in_this_method": false}, "notes_on_the_results": {"notes": ["In this calculation it is an insulator.", "All of one atom's couplings add up to: Mn1 +6.14, Mn2 +59.0 meV. In such a sum each counts as positive where it favours this order. The model fades them out between 7 and 14 Å, and each sum is of the faded ones, though the chief couplings are given whole. In the model, parallel spins lie 49 meV per spin above this order, with the structure held.", "Cooled in UppASD, the model ends in a spiral or canted state, 3.4 meV per spin below this order. That gain is 17.4% of the cooled state's energy. In that state the Mn1–Mn2 pairs at 3.42 Å that are parallel in this order have a mean cosine of −0.91, and the Mn1–Mn2 pairs at 3.42 Å that are opposed in this order have a mean cosine of +0.66.", "In a classical Monte Carlo (UppASD) the cooled state orders at 109 K, against 213 K in mean field. Since that state isn't the collinear order that was calculated, neither of its temperatures is given as a value. Couplings from small turns may not hold so far from the calculated order, so they suggest only that turning some spins would lower it.", "The response is on a k-mesh of 150 points, with a smearing of 0.05 eV.", "For Cr, Mn, Fe and Ni, r²SCAN's couplings are usually too strong (judging by Alaei et al., arXiv:2504.15764). Classical spins order too low, which partly hides that in the temperature.", "The remaining notes are on the crystal's structure and ground state.", "The crystal's relaxation began in space group Cmmm with 6 atoms in the primitive cell, and didn't keep that symmetry.", "The magnetic order is undecided, since the lowest states are too close to rank with confidence.", "In rougher runs, whose k-points may differ, another magnetic order has nearly the lowest one's energy, and a gap in r²SCAN+U that is about 0.3 eV wider."]}, "run_times": {"this_property": ["r²SCAN single point (12 atoms, 120 k-points, spin-polarised, light settings): 12 s on 16 vCPUs (AMD EPYC).", "r²SCAN single point with exchange couplings (12 atoms, 150 k-points, spin-polarised): 16 min on 16 vCPUs (Intel Xeon).", "UppASD, classical Heisenberg Monte Carlo temperature scan with the model's ground state (4 spins and 692 couplings per cell, supercells of some thousands of spins): 2.5 min on 2 vCPUs (AMD EPYC).", "Together these used 4.3 vCPU-hours."]}}